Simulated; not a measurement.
{"formula": "LiYP4O12", "space_group": "C2/c", "property": "effective masses", "method": {"name": "r²SCAN without spin–orbit coupling or phonons, as the bare bands' conductivity masses, averaged over each edge's carriers at 300 K", "program": "The DFT code and BoltzTraP2 26.3.1", "known_error": "We have no test on bands as narrow as its holes', whose masses depend strongly on the functional, and whose real carriers often hop as small polarons, while in our tests the electrons' masses of 12 semiconductors were 8% off HSE06's."}, "notes": ["A carrier's mass is the harmonic mean over directions.", "The distance to the next band is the least at one k-point, among the states within 0.1 eV of the edge.", "A density-of-states mass gives the effective density of states at 300 K, and can lie under the conductivity mass where a band isn't parabolic.", "Coordinates of k are in the reciprocal axes of the conventional cell.", "The remaining notes are on the crystal's structure and ground state.", "The gap in r²SCAN is typically 20 to 30% too narrow, by our tests."], "structure": {"cell": {"a": 16.26, "b": 7.025, "c": 9.581, "beta": 126.13}, "sites": [["Li", "4e", 0, 0.2065, 0.25], ["Y", "4e", 0, 0.7028, 0.25], ["P", "8f", 0.1372, 0.0531, 0.615], ["P", "8f", 0.1461, 0.3489, 0.1953], ["O", "8f", 0.0646, 0.0038, 0.4271], ["O", "8f", 0.0703, 0.4149, 0.2244], ["O", "8f", 0.1129, 0.2171, 0.683], ["O", "8f", 0.1279, 0.3833, 0.0261], ["O", "8f", 0.1567, 0.1245, 0.2338], ["O", "8f", 0.2449, 0.0792, 0.6477]], "relaxed_in": "r²SCAN", "starting_structure": "a calculated one from the Materials Project"}, "values": {"electron_mass_mₑ": 0.55, "electron_masses_by_direction_mₑ": {"at 15° from the normal to the bc plane": 0.53, "along b": 0.54, "at 15° from c": 0.59}, "electron_density_of_states_mass_mₑ": 0.54, "effective_density_of_conduction_states_at_300_K_per_cm3": 1e+19, "conduction_bottom_at": "Γ", "distance_to_the_next_conduction_band_eV": 0.35, "hole_mass_mₑ": 22, "hole_masses_by_direction_mₑ": {"at 8° from c": 18, "at 8° from the normal to the bc plane": 22, "along b": 30}, "hole_density_of_states_mass_mₑ": 16, "effective_density_of_valence_states_at_300_K_per_cm3": 1.5e+21, "valence_top_at": "near k = (0, 0.31, 0)", "distance_to_the_next_valence_band_eV": 0.0}, "ground_state": {"method": "r²SCAN", "program": "dft", "energy_above_hull_meV_per_atom": 0, "magnetic_order": "none"}, "run_times": {"this_property": ["r²SCAN single point with band energies, 5 runs (36 atoms, 24 k-points): from 14 s (bands at 44 k-points) to 57 s (bands at 320 k-points) on 16 vCPUs (AMD EPYC), summing to 2.9 min.", "r²SCAN single point with band energies (36 atoms, 24 k-points, bands at 1 k-point): 15 s on 4 vCPUs (AMD EPYC).", "BoltzTraP2, band interpolation and Boltzmann transport (36 atoms, 13 bands, 342 irreducible k-points): 6 s on 4 vCPUs (Intel Xeon).", "Together these used 48 vCPU-minutes."]}}